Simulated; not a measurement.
{"formula": "ZnRh2O4", "space_group": "Fd-3m", "property": "vacancy", "of": {"defect": "Zn vacancy", "charge": 0}, "method": {"name": "r²SCAN supercell, relaxed in a fixed cell", "program": "dft", "known_error": "In 25 pure metals the vacancy's energy was 0.3 eV from the measured one on average and up to 1.1 eV off, and five vacancies other than O's in compounds with a gap were 0.2 to 1.1 eV too low; no alloy or metallic compound was checked, and of magnetic compounds only two oxides, whose O vacancies were 0.3 and 0.9 eV too high."}, "notes": ["It is in a supercell of 84 atoms that repeats every 10.4 Å.", "In the compound the chemical potential of Zn is at most its element's, and wherever it is lower, the vacancy costs less by as much.", "Only the neutral defect was calculated, though in a crystal with a gap a charged one may cost less.", "The remaining notes are on the crystal's structure and ground state.", "The gap of an oxide of Zn, Cd, In or tetravalent Sn in r²SCAN is often half the real one."], "caution": "Some of these results are doubtful; see the notes after them.", "structure": {"origin_choice": 2, "cell": {"a": 8.521}, "sites": [["Zn", "8a", 0.125, 0.125, 0.125], ["Rh", "16d", 0.5, 0.5, 0.5], ["O", "32e", 0.2599, 0.2599, 0.2599]], "relaxed_in": "r²SCAN", "starting_structure": "a measured one from the Crystallography Open Database"}, "values": {"formation_energy_with_its_atom_put_in_its_element_eV": 3.58, "the_same_with_no_atom_moved_eV": 4.25, "element_as": "hcp Zn (space group P6_3/mmc)", "change_of_net_moment_muB": 2.0}, "ground_state": {"method": "r²SCAN", "program": "dft", "energy_above_hull_meV_per_atom": 0, "magnetic_order": "none"}, "notes_on_the_results": {"notes": ["Relaxing moves the nearest atoms: 4 O by 0.15 Å outwards.", "The crystal's gap in r²SCAN is 1.38 eV, and the vacancy leaves 2.0 empty states about 0.2 eV above the valence band. Its filled levels lie up to about 0.2 eV above the valence band.", "Many real oxides, nitrides and halides trap a hole on one or two anions beside a cation's vacancy, and a functional without exact exchange tends to spread it. So such a vacancy's empty levels may lie much deeper in the gap, and nothing here shows that it is a shallow acceptor.", "A learned potential (PET-OMat) gave DFT its first guess, and found no other low minimum by pushing the atoms around this vacancy. A further starting structure for DFT had a new bond between two of the vacancy's anions. That gave no clearly lower form."]}, "run_times": {"this_property": ["The learned potential PET-OMat, relaxations of a supercell with a vacancy (83 atoms, 1 defect position): 52 s on 16 vCPUs (Intel Xeon).", "r²SCAN relaxation in a fixed cell, 5 runs (6 k-points): from 23 s (84 atoms, 4 steps) to 53 s (83 atoms, 10 steps) on 16 vCPUs (AMD EPYC), summing to 3.2 min.", "r²SCAN single point, 10 runs (83 atoms, spin-polarised): from 29 s (6 k-points) to 2.1 min (3×3×3 k-mesh) on 16 vCPUs (AMD EPYC), summing to 8.1 min.", "r²SCAN single point, 2 runs (14 atoms): 8 s (36 k-points) and 15 s (162 k-points) on 4 vCPUs (AMD EPYC).", "Together these used 3.3 vCPU-hours.", "Its runs, timed or not, include those on the perfect crystal, but not any shared ones behind its element's energy."]}}